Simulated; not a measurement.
{"film": "amorphous In–Ga–Zn oxide (In:Ga:Zn = 4:1:1)", "defect": "one added H", "method": "Plane-wave PAW DFT in VASP 6.6.1, with the potentials In_d, Ga_d_GW, Zn, O and H, at 450 eV, in a periodic amorphous cell of about 72 metal atoms, made self-consistent at the one k-point (¼, ¼, ¼). Each run begins with a rough one in PBEsol, which in a charged cell gives a BRMIX warning, as it starts from neutral atoms. Every run is a single point at a structure that r²SCAN relaxed in our DFT code, in a cell that a learned potential had quenched. A defect's structure is a minimum from a search about one site. It needn't be the lowest there, nor its charge the stable one. The cell has one defect for about 100 O, and a uniform background cancels any charge. Its O are matched to the perfect film's by the least movement, which also names any vacant site, and a distance from the defect is from the nearest of that site and its H. r²SCAN and LAK are meta-GGAs, and HSE06 is a screened hybrid. A quadrupole coupling, as NMR sees it, is C_Q = eQV_zz/h, where V_zz is the largest principal value in size of the electric field gradient at the nucleus, with the atoms at rest and no spin. η is that tensor's asymmetry, from 0 to 1, and near 1 the sign of C_Q means little. Q is 2.85783 for ²H, −25.58 for ¹⁷O, 772 for ¹¹⁵In, 107 for ⁷¹Ga and 122 for ⁶⁷Zn, in mb (Pyykkö, Mol. Phys. 116, 1328, 2018), the last good to 8%. The cores are frozen, so their polarisation is left out. The atoms described are any H, any hydroxyl's O, the nearest metal to any H on metal and, where electrons are trapped, the nearby metal or pair of metals whose spheres gain most s electrons in r²SCAN. Beside an H, those must also match the metals that hold the electrons in our DFT code. If that leaves no O or no metal, the most changed one is added, which is that within 4 Å whose 1s level the defect moves most, up or down. In, Ga and Zn count as bonded to O within 2.65, 2.35 and 2.5 Å, and to H within 2.45, 2.2 and 2.25, and H to O within 1.3.", "film's_making": "The film is modelled by 7 cubic, periodic and stoichiometric cells of 174 atoms, with no surface and no hydrogen of their own. A learned potential cooled each from a melt, at 10 K/ps from 1,900 to 700 K, at no pressure. 1 more of this film's cells was dropped for beginning to crystallise. r²SCAN relaxed the cells to zero pressure, though a cube keeps a shear stress of about 1 GPa, and aged them: it put a vacancy (neutral, and +2) or a proton at each O, or a hydride beside each metal atom, relaxed, undid that and relaxed again, and kept any form that was over 0.04 eV lower with no O–O or metal–metal bond. A wider search can still find lower ones. A sputtered or ALD film isn't made so, and its structure may differ.", "known_errors": "Against PySCF's r²SCAN with all electrons in 11 small molecules, the gradients at In, Ga and Zn were on average 10 to 12% too small with the usual potentials, and 2 to 4% with semicore ones, which free the next s and p shells. With either they were about 4% too small at O, and 3% too large at H. In four cells of amorphous InGaZnO₄, semicore potentials raised In's by 10%, Ga's by 9% and Zn's by 4%. No value here is corrected for that. In five defects' cells with the usual potentials, a cutoff of 600 eV or four k-points moved an element's in r²SCAN by under 1% on average. No larger cell was tried, and no second code has repeated a film.", "lab_check": "Against seven measured couplings of Zn, Ga and O in crystalline oxides and hydroxides, r²SCAN's median miss was 20%, which misses our bar of 15%, LAK's 20% and HSE06's 18%. r²SCAN's were 20 to 26% too small at three Ga, 43% at the one Zn, and up to 17% too large at three O. With semicore potentials, which we tried afterwards, its median miss was 18%. We found none at In or H, or in a film.", "series": "Quadrupole couplings: added H atoms in amorphous In–Ga–Zn oxide (In:Ga:Zn = 4:1:1)", "cell": {"name": "cell 2, site 171", "atoms_with_no_defect": "In48 Ga12 Zn12 O102", "side_Å": 13.23, "film's_density_g/cm³": 6.37}, "charge": "−1", "hydrogen_is": "a hydroxyl", "atoms_within_4_Å_of_the_defect_or_described_below,_by_their_numbers_in_this_cell,_xyz_in_Å": "H 174: 0.00 0.00 0.00; O 133: -0.69 -0.11 0.75; O 129: 1.06 0.62 -0.84; In 19: -0.97 2.01 0.95; Zn 60: 0.20 -0.34 2.57; In 17: 0.12 0.75 -2.68; O 93: -1.82 0.16 -2.17; In 9: 2.36 -1.09 -1.14; O 164: 0.46 1.58 2.50; In 29: -2.74 -0.72 1.15; Zn 65: 2.30 2.02 -0.10; Ga 58: -1.94 -1.64 -1.99; O 94: -2.36 -2.24 -0.28; O 171: -1.72 2.71 -1.02; O 161: 0.75 3.28 -0.05; In 28: 0.63 -3.32 -0.23; O 117: -2.87 1.33 1.79; O 105: -1.51 -1.24 3.11; O 110: 3.69 0.39 -0.44; O 141: 1.96 -0.35 -3.29; O 112: -0.49 -2.34 -3.05; O 170: 1.19 -1.84 3.21", "about_this_form": ["Its H is bonded as at charge +1, and metals nearby trap the two further electrons. Except in Ga-rich films with no In, such forms nearly always lie over their site's form at +1 in HSE06, even with the Fermi level at the conduction edge.", "The film doesn't go back once this defect is undone, so its changes include a lasting rearrangement."], "nuclei": [{"nucleus": "²H of atom 174", "is": "a hydroxyl's H", "neighbours_(and_how_many_O_each_metal_has)": "nearest O at 1.023 and 1.48 Å; its O has Zn at 2.04 Å (4 O), In at 2.15 Å (6 O), In at 2.18 Å (6 O)", "C_Q_MHz": {"r²SCAN": 0.151, "LAK": 0.146, "HSE06": 0.151}, "η": {"r²SCAN": 0.05, "LAK": 0.05, "HSE06": 0.05}}, {"nucleus": "¹⁷O of atom 133", "is": "a hydroxyl's O", "neighbours_(and_how_many_O_each_metal_has)": "Zn at 2.04 Å (4 O), In at 2.15 Å (6 O), In at 2.18 Å (6 O); H at 1.023 Å", "from_the_defect_Å": 1.02, "in_the_perfect_film": "In at 2.09 Å (6 O), In at 2.12 Å (5 O), Zn at 2.15 Å (4 O), In at 2.40 Å (5 O)", "moved_from_there_Å": 2.67, "in_the_perfect_film_in_r²SCAN": {"C_Q_MHz": 3.18, "η": 0.49}, "C_Q_MHz": {"r²SCAN": -3.66, "LAK": -3.86, "HSE06": -3.7}, "η": {"r²SCAN": 0.49, "LAK": 0.46, "HSE06": 0.49}}, {"nucleus": "¹¹⁵In of atom 28", "is": "a metal with a share of the trapped electrons", "neighbours": "O at 2.16, 2.23, 2.37 and 2.38 Å; nearest metal In at 2.97 Å", "from_the_defect_Å": 3.39, "in_the_perfect_film": "O at 2.09, 2.17, 2.19, 2.19, 2.21 and 2.44 Å; nearest metal Ga at 3.02 Å", "moved_from_there_Å": 0.75, "s_electrons_gained_in_r²SCAN": 0.17, "in_the_perfect_film_in_r²SCAN": {"C_Q_MHz": 213, "η": 0.89}, "C_Q_MHz": {"r²SCAN": 221, "LAK": -238, "HSE06": -238}, "η": {"r²SCAN": 1.0, "LAK": 0.93, "HSE06": 0.96}}, {"nucleus": "¹¹⁵In of atom 9", "is": "a metal with a share of the trapped electrons", "neighbours": "O at 2.11, 2.15, 2.17 and 2.31 Å; nearest metal In at 2.97 Å", "from_the_defect_Å": 2.84, "in_the_perfect_film": "O at 2.04, 2.12, 2.16, 2.18 and 2.33 Å; nearest metal Zn at 3.13 Å", "moved_from_there_Å": 0.19, "s_electrons_gained_in_r²SCAN": 0.07, "in_the_perfect_film_in_r²SCAN": {"C_Q_MHz": 109, "η": 0.73}, "C_Q_MHz": {"r²SCAN": 283, "LAK": 287, "HSE06": 297}, "η": {"r²SCAN": 0.22, "LAK": 0.28, "HSE06": 0.23}}], "other_atoms_within_4_Å": {"columns": "the atom (and its neighbours), its distance from the defect in Å, C_Q in MHz in the perfect film in r²SCAN, the same here in r²SCAN, LAK and HSE06, and η here in r²SCAN", "rows": ["O 129 (In2Zn, was In3Zn) 1.48 2.46 2.63 2.45 2.67 0.78", "In 19 (6 O) 2.43 222 -180 -178 -189 0.74", "Zn 60 (4 O) 2.60 -15.7 28.7 29.1 29.1 0.78", "In 17 (5 O) 2.79 82 -175 -175 -185 0.81", "O 93 (In2Ga) 2.84 5.38 5.68 5.30 5.90 0.42", "O 164 (InGaZn) 2.99 4.69 4.13 3.71 4.41 0.55", "In 29 (6 O, was 5 O) 3.06 -176 195 194 204 0.32", "Zn 65 (4 O) 3.06 46.8 46.4 47.7 46.5 0.23", "Ga 58 (4 O) 3.23 18.6 18.2 18.2 18.8 0.38", "O 94 (In2Ga) 3.26 4.50 4.87 4.52 5.13 0.90", "O 171 (In3Ga) 3.37 2.15 1.82 1.77 1.83 0.60", "O 161 (In2GaZn) 3.37 2.77 2.80 2.61 2.86 0.62", "O 117 (In4, was In3) 3.63 5.63 1.65 1.48 1.83 0.77", "O 105 (In3Zn) 3.67 2.75 4.05 3.93 4.19 0.28", "O 110 (In3Zn) 3.74 1.50 2.16 1.95 2.36 0.88", "O 141 (In4) 3.85 -1.57 -2.90 -2.73 -3.04 0.33", "O 112 (In2Ga, was In3Ga) 3.87 -1.97 5.18 4.87 5.43 0.63", "O 170 (In2Zn) 3.89 4.87 4.42 4.11 4.61 0.24"]}, "run_times": ["r²SCAN ground state, with core levels and field gradients, in VASP, 2 runs (174 to 175 atoms): 674 to 924 s each on 16 vCPUs (AMD EPYC, Intel Xeon).", "LAK ground state, with core levels and field gradients, in VASP (175 atoms): 1,047 s on 16 vCPUs (AMD EPYC).", "HSE06 ground state, with core levels and field gradients, in VASP (175 atoms): 3,116 s on 16 vCPUs (Intel Xeon)."]}